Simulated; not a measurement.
{"formula": "Sr3ScP3", "space_group": "P2_1/c", "property": "point defect", "of": {"defect": "Li on Sr's site", "site": ["Sr", "4e", 0.3125, 0.7356, 0.79]}, "method": {"name": "HSE06 supercell at one k-point, with the atoms held where r²SCAN+rVV10 left them after a search in PBEsol, and corrected for its size", "program": "VASP 6.6.1, with our DFT code for the band gap and the permittivities, and pydefect 0.10.1 for the correction", "known_error": "Only two deep acceptors' levels were checked, which were 0.06 and 0.13 eV deeper than measured; it binds localised holes less deeply than our study in r²SCAN, by up to 2 eV in the widest gaps."}, "notes": ["Charges from +3 to −1 were calculated, in a supercell of 56 atoms whose images lie 11.6 Å apart. There, at one mean-value k-point, away from Γ, VASP relaxed 23 defect structures with PBEsol, and then, with r²SCAN+rVV10, the best at each charge that the defect held. A relaxation stops, often at its first step in the second functional, once it is predicted to gain under 4 meV more in the first or 8 meV in the second, and that gain is counted. One that runs out of steps may have up to 50 meV left. The size correction (after Kumagai and Oba) uses a static permittivity of 13.9 to 14.9 by axis. Of three sites it is on the one that is lowest at a charge of −1, by 0.34 and 0.65 eV in PBEsol. Its other charges were started only there, and on another site its levels may differ.", "This Li has no valence electron left to give once the defect's charge is −1, so at +3 the further holes are on the host's atoms. Only the nearest neighbours are listed, so longer bonds may be left out.", "The remaining notes are on the crystal's structure and ground state.", "The gap in r²SCAN+rVV10 is typically 20 to 30% too narrow, by our tests."], "caution": "Some of these results are doubtful; see the notes after them.", "structure": {"cell": {"a": 8.717, "b": 7.664, "c": 12.157, "beta": 96.72}, "sites": [["Sr", "4e", 0.0901, 0.1666, 0.1269], ["Sr", "4e", 0.3125, 0.7356, 0.79], ["Sr", "4e", 0.4008, 0.2336, 0.9201], ["Sc", "4e", 0.1716, 0.5882, 0.0486], ["P", "4e", 0.0842, 0.0584, 0.3644], ["P", "4e", 0.2584, 0.6068, 0.5131], ["P", "4e", 0.3805, 0.0766, 0.6636]], "relaxed_in": "r²SCAN+rVV10", "starting_structure": "a calculated one from the Alexandria database"}, "values": {"host_band_gap_eV": 2.35, "stable_charges": [3, -1], "transition_levels": [{"charges": "+3/-1", "above_valence_band_eV": 0.39, "below_conduction_band_eV": 1.96}]}, "ground_state": {"method": "r²SCAN+rVV10", "program": "our DFT code", "energy_above_hull_meV_per_atom": 33, "magnetic_order": "none"}, "notes_on_the_results": {"notes": ["VASP then ran HSE06 on five of the defect's structures and on the perfect cell, with the atoms held. Those are the states that were stable in r²SCAN or might become so, and the hybrid hasn't tested any other charge. The valence-band top is the perfect cell's highest level, moved by r²SCAN's step from its k-point to the true top, and the gap of 2.3 eV is HSE06's by our DFT code.", "As the Fermi level rises through the gap, the defect's charge goes from +3 to −1. (+3/−1) lies 0.39 eV above the valence-band top and 1.96 eV below the conduction-band bottom. It takes more than one electron at once (negative U), and there the charge +2 lies 0.40 eV higher, +1 lies 0.22 eV higher and 0 lies 0.16 eV higher.", "Counting from the valence-band top, the study from r²SCAN+rVV10's energies, in the same gap, has (+3/0) at 0.29 eV; (0/−1) at 0.37 eV. That study's energy at a charge of 0 isn't plain r²SCAN's, whose self-interaction tends to spread a carrier. The trapped hole's energy is taken from its orbital, as calculated in the same structure without that carrier.", "At a charge of −1, it has 3 P at 2.62 to 2.76 Å and 1 Sc at 3.52 Å, where Sr had 5 P at 2.93 to 3.49 Å and 1 Sc at 3.33 Å (of which 2 P are now 4.09 to 4.21 Å away), and lies 0.8 Å off the site. At a charge of +3, it has 3 P at 2.50 to 2.56 Å and 1 Sc at 3.47 Å, where Sr had 5 P at 2.93 to 3.49 Å and 1 Sc at 3.33 Å (of which 2 P are now 3.62 to 4.35 Å away), and lies 0.8 Å off the site, and one P atom has moved 2.4 Å off its site, and two P have formed a bond of 2.25 Å.", "With self-interaction taken out, the study in r²SCAN traps a hole 0.37 eV from the valence-band top, at a charge of 0. Methods can differ by half an eV or more on such a carrier, even on one structure.", "At a charge of +2 at least one starting structure didn't settle, or rearranged the whole cell, and is left out.", "The remaining notes are on the crystal's structure and ground state.", "The crystal lies 33 meV per atom above another structure of this formula, one built by analogy with a form of Sr₃InP₃, in space group Pnma."]}, "run_times": {"this_property": ["Our DFT code, r²SCAN single point (28 atoms, 18 k-points): 25 s on 4 vCPUs (Intel Xeon).", "Our DFT code, r²SCAN single point (28 atoms, 48 k-points): 15 s on 16 vCPUs (AMD EPYC).", "Our DFT code, r²SCAN single point with band energies, 4 runs (28 atoms): from 14 s (18 k-points, bands at 24 k-points) to 28 s (18 k-points, bands at 58 k-points) on 16 vCPUs, summing to 77 s.", "Our DFT code, HSE06 single point with band energies (28 atoms, 12 k-points, bands at 3 k-points): 4.4 min on 32 vCPUs (Intel Xeon).", "Our DFT code, r²SCAN DFPT Γ-point phonons, permittivity and Born charges with their ground state (28 atoms, 18 k-points, further k-points of its own for the field's response): 5.0 min on 16 vCPUs (Intel Xeon).", "pydefect, finite-size charge corrections, 39 runs: 1 to 4 s each on 4 vCPUs, summing to 90 s.", "Its runs, timed or not, include those on the perfect crystal, and the semilocal search for the defect's structures."]}}